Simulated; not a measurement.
{"formula": "CeCd(AsO4)2", "space_group": "I-4m2", "property": "relaxed structure and formation energy", "method": {"name": "r²SCAN", "program": "dft", "known_error": "On oxides and halides in our tests, it missed measured formation enthalpies by 0.07 eV per atom and volumes by 1% on average. Its competing phases and elements may have used any of our builds. Put on one zero, their energies agreed within 0.13 meV per atom in nine of ten, but about one magnetic run in fifty ended in another state."}, "notes": ["A learned potential took the relaxation's first steps, and DFT finished it. No distortion of lower symmetry was looked for, except any that an order of spins or orbitals brings, so the crystal may be unstable against one.", "The hull is built from a list of measured and predicted phases of these elements, in the same method. Most of those were relaxed by a learned potential and then loosely by DFT, which in a few left the potential's cell as it was.", "A label such as As1 counts that element's sites, in the structure's order.", "The formation energy is relative to fcc Ce, hcp Cd, black As (not its usual form) and O₂ molecules.", "Our list of phases has no other structure of this formula, so none was compared.", "The gap of an oxide of Zn, Cd, In or tetravalent Sn in r²SCAN is often half the real one."], "values": {"formation_energy_eV_per_atom": -1.982, "energy_above_hull_meV_per_atom": 4, "cohesive_energy_eV_per_atom": 4.77, "band_gap_eV": 2.0, "gap_is_direct": false, "least_direct_gap_eV": 2.02, "density_g_per_cm3": 5.49, "volume_Å3_per_atom": 13.37, "magnetic_order": "none", "dimensions_of_bonding": 3, "is_polar": false, "nearest_neighbours_Å": {"As–O": 1.69, "Ce–O": 2.3, "Cd–O": 2.33}, "neighbours": {"Ce": "8 O (4 at 2.30 and 4 at 2.43 Å) [distorted CeO₈ triangular dodecahedron]", "Cd": "8 O (4 at 2.33 and 4 at 2.49 Å)", "As1": "4 O at 1.69 Å [AsO₄ tetrahedron, angles 98 to 116°]", "As2": "4 O at 1.69 Å [AsO₄ tetrahedron, angles 102 to 113°]", "O1": "1 As at 1.69 Å, 1 Cd at 2.33 Å and 1 Ce at 2.43 Å", "O2": "1 As at 1.69 Å, 1 Ce at 2.30 Å and 1 Cd at 2.49 Å"}, "shortest_distances_of_other_pairs_Å": {"Ce–Cd": 3.89}, "lowest_mixture_of_other_formulas": [{"formula": "CdAs2O6", "space_group": "P-31m", "share_of_atoms": 0.75, "formation_energy_eV_per_atom": -1.408, "structure_is_from": "the Materials Project"}, {"formula": "CeO2", "space_group": "Fm-3m", "share_of_atoms": 0.25, "formation_energy_eV_per_atom": -3.718, "structure_is_from": "the Materials Project"}], "energy_above_that_mixture_meV_per_atom": 4}, "structure": {"cell": {"a": 7.103, "c": 6.359}, "sites": [["Ce", "2a", 0, 0, 0], ["Cd", "2c", 0, 0.5, 0.25], ["As", "2b", 0, 0, 0.5], ["As", "2d", 0, 0.5, 0.75], ["O", "8i", 0.1796, 0, 0.6752], ["O", "8i", 0.3157, 0, 0.0826]], "relaxed_in": "r²SCAN", "before_relaxation": {"source": "a calculated one from the Alexandria database", "space_group": "I-4m2", "cell": {"a": 7.219, "c": 6.433}, "sites": [["Ce", "2a", 0, 0, 0], ["Cd", "2c", 0, 0.5, 0.25], ["As", "2b", 0, 0, 0.5], ["As", "2d", 0, 0.5, 0.75], ["O", "8i", 0.1784, 0, 0.6787], ["O", "8i", 0.3152, 0, 0.0809]]}}, "notes_on_the_results": {"notes": ["Through its 8 O, Ce shares edges with 4 Cd and 2 As, and corners with 4 As. Through its 8 O, Cd shares edges with 4 Ce and 2 As, and corners with 4 As. Through its 4 O, As1 shares edges with 2 Ce, and corners with 4 Cd. Through its 4 O, As2 shares edges with 2 Cd, and corners with 4 Ce.", "No moments survive from a start with parallel spins.", "The band gap is indirect, from a point near k = (0, 0, 0.24) to the zone-boundary point k = (0.5, 0.5, 0.5). The least direct gap lies at the zone-boundary point k = (0.5, 0, 0.5). Here k is in the reciprocal axes of the conventional cell."]}, "run_times": {"relaxation_and_ground_state": ["The learned potential PET-MAD, first guess at the structure, which DFT may not use (12 atoms): 9 s on 4 vCPUs (AMD EPYC).", "r²SCAN single point, 2 runs (12 atoms): 20 s (4×4×4 k-mesh, spin-polarised) and 30 s (256 k-points) on 4 vCPUs (Intel Xeon).", "r²SCAN relaxation (12 atoms, 4×4×4 k-mesh, 5 steps): 14 s on 4 vCPUs (Intel Xeon).", "r²SCAN single point with band energies, 2 runs (12 atoms, 4×4×4 k-mesh): 18 s (bands at 61 k-points) and 18 s (bands at 42 k-points) on 4 vCPUs (Intel Xeon).", "Together these used 7.3 vCPU-minutes."]}}